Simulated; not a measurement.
{"material": "amorphous Hf₈₀Si₂₀ oxynitride with 48% N", "nominal_atomic_percent": {"Hf": 30.62, "N": 29.63, "O": 32.1, "Si": 7.65}, "how_its_cells_were_made": "The learned potential PET-MAD-S 1.6 cooled 6 melts of about 102 atoms (starting temperature 4300 to 4500 K) at 94 to 99 K/ps, with its pressure corrected to DFT's, to 45% of their starting temperature, and then to 300 K in a few ps. VASP, in r²SCAN+rVV10 without spin, then relaxed each glass's atoms and volume at 0 K. Springs kept the hot anions from pairing. So fast a quench leaves more disorder than a real glass has, and the composition may really crystallise or unmix.", "cell": "Number 4 of 6. One cell's values scatter about the glass's.", "atoms_in_the_cell": {"Hf": 31, "N": 30, "O": 33, "Si": 8}, "structure": {"method": "A learned potential's quench, last relaxed in r²SCAN+rVV10 by our DFT code.", "cubic_cell_side_angstrom": 10.833, "positions_angstrom": {"Hf": [[2.86, 1.73, 7.47], [2.16, 6.88, 7.99], [7.01, 1.27, 7.34], [7.09, 4.51, 9.58], [8.54, 1.51, 4.25], [6.74, 9.65, 3.55], [9.3, 6.92, 7.18], [3.56, 0.74, 10.55], [1.28, 5.64, 1.67], [9.66, 6.06, 4.14], [3.58, 8.07, 10.75], [9.19, 9.63, 5.98], [4.37, 4.81, 6.1], [0.45, 8.6, 0.41], [3.14, 3.21, 2.7], [10.24, 1.59, 7.46], [7.07, 3.73, 2.37], [5.34, 1.9, 4.71], [7.55, 4.03, 6.24], [2.66, 10.74, 2.61], [9.02, 6.01, 0.74], [8.98, 9.39, 9.12], [9.01, 0.34, 1.31], [4.22, 6.71, 3.27], [6.0, 7.39, 8.65], [3.37, 8.54, 5.57], [3.58, 4.34, 9.6], [0.98, 2.79, 0.22], [6.4, 7.1, 5.71], [10.68, 4.67, 8.87], [0.63, 8.47, 3.68]], "N": [[10.14, 2.88, 4.17], [8.77, 0.16, 7.79], [3.22, 6.52, 6.26], [7.2, 3.16, 4.32], [10.77, 4.9, 0.16], [3.33, 10.57, 8.65], [7.76, 8.08, 7.94], [8.66, 10.44, 3.17], [1.58, 1.5, 3.54], [4.37, 0.67, 6.41], [5.5, 5.65, 4.56], [10.13, 7.85, 5.14], [4.74, 7.06, 1.35], [10.63, 7.0, 2.35], [10.37, 0.3, 5.38], [5.15, 2.9, 2.36], [10.43, 1.79, 1.45], [7.05, 6.55, 10.54], [2.6, 1.57, 1.29], [6.02, 5.63, 7.41], [5.46, 0.76, 0.34], [5.98, 0.07, 8.62], [1.26, 2.21, 6.12], [2.55, 7.92, 3.74], [7.51, 1.72, 2.0], [5.59, 8.8, 10.37], [5.09, 0.28, 3.14], [4.96, 8.63, 7.18], [8.25, 5.91, 5.65], [1.67, 8.55, 9.51]], "O": [[3.14, 9.87, 0.78], [0.85, 9.78, 2.15], [2.02, 7.22, 0.81], [10.77, 2.62, 9.24], [0.47, 5.05, 4.85], [8.61, 2.22, 6.24], [7.54, 8.69, 5.11], [3.75, 3.18, 4.72], [5.15, 8.33, 4.37], [7.78, 10.38, 10.61], [3.63, 3.57, 7.63], [0.99, 0.33, 8.01], [0.27, 6.35, 7.68], [2.94, 5.2, 2.91], [5.85, 2.92, 6.44], [3.86, 6.55, 9.31], [2.08, 10.28, 4.78], [7.57, 3.01, 8.31], [8.34, 5.48, 2.63], [1.03, 3.67, 2.3], [10.19, 8.82, 7.61], [8.83, 5.44, 8.64], [9.65, 7.71, 10.51], [7.0, 0.48, 5.3], [2.62, 4.21, 0.54], [2.65, 2.32, 9.54], [7.02, 8.42, 1.95], [5.37, 3.84, 10.16], [8.05, 4.15, 0.43], [1.82, 5.02, 8.85], [10.29, 10.23, 10.6], [1.99, 8.83, 7.02], [10.29, 3.79, 6.91]], "Si": [[1.82, 9.78, 8.35], [0.25, 2.36, 2.88], [1.1, 0.81, 5.02], [6.2, 10.41, 10.22], [5.79, 1.34, 1.9], [0.23, 3.56, 5.47], [4.73, 10.29, 7.62], [6.22, 7.64, 0.75]]}}, "density": {"method": "The volume that VASP's r²SCAN+rVV10 gave after the learned potential's quench.", "known_error": "It was 4% from the measured density (root mean square) in 45 oxide glasses and dense films.", "g_per_cm3": 8.76}, "thermal_conductivity": {"method": "Calculated by the harmonic theory of Allen and Feldman, in r²SCAN+rVV10 without spin, by our plane-wave PAW DFT code. That relaxed the cell's atoms again at its volume, to 0.003 eV/Å, and found its force constants by perturbation theory, at 500 eV and Γ. They were interpolated to 4×4×4 wavevectors, with the long-ranged forces of the Born charges. A mode's diffusivity sums its couplings to the others by the heat flux, and we gave that sum's delta function a Gaussian's standard deviation of 1.2 meV, which is four spacings of the lower half of the modes. The modes have Bose–Einstein statistics, and the structure is frozen at every temperature. Anharmonicity, the long free paths of sound waves, any electrons' heat and a film's interfaces are left out.", "known_error": "It usually reads low, and it failed its check on films. For about 55 bulk oxide glasses at room temperature, it gave a median 0.8 of the measured value, and 0.65 to 1.1 for eight in ten. About a quarter of those were measured as diffusivities, which we multiplied by our own heat capacities. For 19 oxide and nitride films the median was 0.8 too, but that range was 0.5 to 1.6, and it predicted the changes between one laboratory's films no better than assuming none. In–Zn and In–Ga–Zn oxides read 0.45 to 0.75, and no oxide of Hf or Zr could be checked. Other temperatures are nearly unchecked, and the cold values can be much lower still, as Si₃N₄'s was at 100 K.", "at_300_k_w_per_m_k": 0.738, "along_x_y_and_z_at_300_k_w_per_m_k": [0.698, 0.734, 0.783], "by_temperature_w_per_m_k": {"100 K": 0.363, "150 K": 0.494, "200 K": 0.599, "250 K": 0.679, "300 K": 0.738, "400 K": 0.815, "500 K": 0.859, "600 K": 0.887}}, "dielectric_response": {"method": "Perturbation theory in r²SCAN+rVV10 by our DFT code, on a shifted 2×2×2 mesh, with the ions' part from the harmonic modes at Γ. One soft mode can dominate that part in a cell.", "known_error": "These weren't themselves checked against measurements. In 356 oxide cells both constants were a median 2% above those of a method in VASP, whose static constant erred by about 25% against measured oxides. That one was 1.6 to 1.8 times too high for five of nine films with much La or Zr, and only 0.4 to 0.6 of the four highest measured constants, those of Nb₂O₅, SrTa₂O₆, LaLuO₃ and a bismuth borate.", "electronic_dielectric_constant": 5.41, "static_dielectric_constant": 25.0, "mean_born_charges_e": {"Hf": 4.88, "N": -3.04, "O": -2.63, "Si": 3.33}}, "run_times": ["r²SCAN+rVV10 relaxation, perturbation theory with a field and Allen–Feldman sums in our DFT code (102 atoms): 1,022 s on 16 vCPUs (AMD EPYC)."]}